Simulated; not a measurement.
{"material": "amorphous SiO₂/largely crystalline HfO₂ with an oxide layer of 75% Sm and 25% Ta", "family": "dipole layers between amorphous silica and largely crystalline hafnia", "design": {"dopant": "Sm", "codopant": "Ta", "share": 25}, "added_cations_1e14_per_cm2": {"Sm": 5.44, "Ta": 1.81}, "method": "Learned potentials made this structure. NEP89 quenched the two films, and PET-MAD relaxed them, and then, with every mass set to 25 u, melted the middle of the stack at 5000 K, held it at 3200 K for 4.5 ps, cooled it to 1400 K in 9 ps and then to 100 K, and relaxed it. r²SCAN in our DFT code at 500 eV (PAW, Γ point, dipole correction) then relaxed it for up to 12 steps, towards 0.12 eV/Å. Atoms tagged 0 stayed where the potentials put them, and those tagged 2 moved as one body. The undoped stacks' and crystalline oxides' values were calculated beforehand in our DFT code, with the same PAW files. A threshold shift is the vacuum step of a blank, which is the same stack with a layer of HfO₂, less this stack's. The learned potential is poor for open 4f shells, so it melted Y in place of Sm, and only the DFT relaxation tells the two apart. There Sm is trivalent, with its 4f electrons held in the core, so their levels are left out of the gap.", "check_against_measurements": "This method missed its check: for six elements, differences between mean shifts were 0.32 V off, where 0.25 was allowed and predicting no change gives 0.44. That supports a large change's direction, and not its size. The other quantities are unchecked. No measured shift was compared for Sm.", "limits": "There is no silicon channel, gate metal or fixed charge, and the layer was put at the interface by hand. The potentials have no explicit long-range electrostatics. PET-MAD's energies favour large dipoles more than r²SCAN's do, so it probably exaggerates differences between layers. The slab's free faces can set its gap. The melt's height is fixed by an assumed volume for each oxide, which the added thickness mostly repeats.", "note": "This is one small glass. Its step scatters from glass to glass by 0.6 to 1.2 V, depending on the layer, so only the mean of many is a prediction. A state's shares are as our DFT code divides it among the atoms, and another division would give other shares.", "caution": "Some of these results are doubtful; see the notes after them.", "zero_of_the_shifts": "The blank only adds HfO₂ to HfO₂, which should shift nothing, yet its vacuum step lies 0.26 ± 0.05 V from that of the stack with no layer, for an unknown cause. So the zero of these shifts is unsure by about that much, and those from the blank were mostly more negative than the measured ones.", "threshold_shift_of_all_cells_V": {"mean": -0.351, "standard_error": 0.07, "cells": 128, "mean_from_the_stack_with_no_layer": -0.087}, "r2SCAN": {"vacuum_step_hafnia_less_silica_eV": -0.604, "slab_gap_eV": 4.045, "highest_filled_state_shares": {"O": 0.96, "Si": 0.0, "Hf": 0.04, "Sm": 0.0, "Ta": 0.0}, "lowest_empty_state_shares": {"O": 0.38, "Si": 0.0, "Hf": 0.19, "Sm": 0.02, "Ta": 0.4}, "threshold_shift_V": -1.218, "largest_force_left_eV_per_angstrom": 0.081, "dopants": {"Sm": {"effective_coordination_number": 5.1, "oxygen_bond_angstrom": 2.328, "share_of_its_oxygens_on_Si": 0.4, "share_of_its_oxygens_on_Hf": 0.7}, "Ta": {"effective_coordination_number": 4.95, "oxygen_bond_angstrom": 1.934, "share_of_its_oxygens_on_Si": 0.1, "share_of_its_oxygens_on_Hf": 0.9}}, "Si_O_Si_bridges": 43, "oxygens_on_one_Si": 10, "O_O_bonds": 0}, "structure_from_the_learned_potentials": {"cell_angstrom": [10.5, 10.5, 29.0], "elements": "O O Si O O O O O O Si Si Si Si O O Si O Si O O O Si Si O O Si O O Si O O O O Si O Si Si O O Si O O O O O O O O Si O O O Si O O O O Si Si Si Si O Si Si O O O O O Si O O Hf O O Hf O Hf Hf O O O Hf Hf O O Hf O Hf O Hf O O O Hf O Hf O O O O O Hf O O O O O O O O O O O O O O O O Hf O O Hf Hf O O O Hf O O Hf Hf O O O Hf O O Hf Hf O Hf Hf Hf O O O O O Sm Sm O O Ta Sm O O O Sm Ta O Sm O Sm O O", "tags": "1100100101001000111011101110101010011110011010010110010101100001001110102121212121212111222222121111122122221112111121111112112222112222122121221111111111111111111111", "positions_angstrom": [[10.46, 2.868, 12.978], [4.309, 8.432, 9.724], [0.344, 5.976, 6.054], [9.718, 9.804, 5.243], [3.324, 1.35, 11.977], [4.152, 6.838, 7.741], [7.251, 0.693, 5.127], [6.924, 3.86, 12.964], [0.529, 8.757, 7.361], [5.719, 0.425, 10.716], [0.458, 9.596, 8.733], [3.5, 6.407, 6.314], [5.262, 6.652, 13.367], [6.832, 5.11, 6.604], [0.654, 3.058, 7.786], [5.507, 4.121, 6.473], [6.815, 10.327, 9.654], [9.554, 9.646, 11.391], [8.197, 5.538, 9.037], [6.113, 8.684, 7.747], [2.279, 2.147, 9.716], [5.242, 3.038, 9.494], [7.784, 5.263, 13.321], [4.323, 5.068, 5.857], [8.184, 9.666, 12.19], [1.344, 8.033, 11.002], [1.367, 4.841, 14.152], [5.189, 3.599, 7.981], [0.857, 2.09, 9.033], [5.562, 2.706, 5.601], [5.882, 3.468, 16.233], [8.28, 10.356, 7.33], [6.143, 1.371, 12.008], [6.818, 10.139, 8.013], [4.544, 0.043, 5.211], [3.03, 2.64, 11.087], [1.429, 3.441, 13.43], [7.483, 8.469, 15.283], [9.609, 9.482, 9.731], [5.759, 1.071, 5.764], [3.595, 9.379, 7.361], [4.688, 6.89, 11.838], [6.659, 3.309, 10.268], [9.48, 6.137, 6.984], [2.136, 3.649, 11.988], [8.721, 3.647, 7.334], [3.735, 7.748, 5.352], [1.598, 9.016, 9.709], [0.486, 8.895, 5.727], [10.372, 2.766, 10.224], [9.011, 5.296, 12.306], [1.92, 6.02, 6.532], [4.563, 8.34, 8.165], [8.424, 2.124, 11.693], [1.916, 9.595, 5.282], [4.914, 1.422, 9.71], [0.292, 7.362, 5.158], [4.217, 8.323, 11.304], [6.983, 2.778, 11.777], [8.717, 0.44, 5.859], [3.476, 9.358, 5.733], [0.119, 4.393, 5.575], [10.071, 3.192, 6.57], [9.986, 2.061, 11.689], [9.642, 1.796, 5.857], [0.574, 0.648, 8.357], [2.698, 8.529, 11.888], [0.11, 8.529, 11.945], [4.916, 8.078, 14.088], [8.234, 5.179, 7.471], [10.49, 0.533, 11.695], [5.866, 0.78, 7.36], [6.716, 5.954, 22.346], [8.901, 3.254, 18.564], [4.968, 7.067, 22.055], [4.536, 5.014, 16.187], [6.715, 4.581, 23.818], [5.119, 10.436, 19.525], [1.469, 3.29, 23.446], [8.065, 5.504, 17.654], [3.218, 4.581, 23.817], [6.865, 0.564, 20.263], [8.468, 8.54, 23.442], [1.332, 2.475, 16.483], [1.47, 9.796, 21.86], [4.955, 4.976, 18.396], [7.543, 9.835, 16.889], [4.636, 8.41, 19.478], [3.216, 5.954, 22.344], [3.217, 9.831, 23.818], [10.218, 0.707, 22.342], [10.217, 4.584, 23.819], [3.218, 2.14, 23.873], [6.718, 7.39, 23.871], [1.677, 1.341, 19.364], [1.469, 4.545, 21.863], [8.363, 4.904, 19.634], [10.214, 5.525, 20.168], [1.057, 6.54, 10.55], [8.214, 0.863, 18.035], [2.929, 6.136, 20.203], [8.466, 4.545, 21.864], [8.468, 3.29, 23.446], [9.466, 8.87, 16.945], [10.218, 2.142, 23.87], [3.217, 7.39, 23.869], [4.968, 1.819, 22.056], [10.218, 7.393, 23.87], [2.856, 3.958, 16.367], [1.019, 3.022, 18.481], [6.857, 6.571, 13.066], [8.466, 9.795, 21.858], [2.614, 8.619, 17.563], [7.293, 7.991, 17.925], [6.755, 6.006, 20.174], [3.236, 0.283, 20.211], [8.467, 7.07, 22.055], [4.818, 5.386, 14.229], [7.036, 3.238, 20.107], [0.802, 9.671, 16.907], [5.019, 6.976, 16.753], [10.356, 6.779, 15.733], [8.48, 7.064, 16.324], [6.717, 0.704, 22.346], [0.126, 0.915, 16.278], [0.951, 9.971, 18.936], [10.217, 9.833, 23.812], [1.469, 8.54, 23.442], [4.967, 9.792, 21.861], [1.469, 1.822, 22.055], [5.729, 6.979, 18.652], [1.592, 4.725, 19.61], [4.968, 4.543, 21.861], [6.718, 2.14, 23.872], [6.718, 9.831, 23.817], [4.968, 8.538, 23.445], [5.593, 10.087, 17.586], [8.467, 1.821, 22.055], [3.217, 0.704, 22.346], [4.951, 3.582, 19.804], [1.467, 7.07, 22.054], [3.623, 8.414, 15.837], [10.217, 5.956, 22.346], [4.968, 3.289, 23.444], [5.029, 1.876, 18.75], [8.083, 5.321, 14.945], [10.136, 1.35, 20.22], [1.833, 9.231, 15.157], [5.133, 9.669, 11.678], [8.205, 3.623, 16.423], [2.537, 0.166, 13.586], [2.563, 1.13, 17.478], [4.208, 10.406, 14.955], [1.221, 5.571, 15.983], [9.816, 5.266, 10.405], [6.911, 0.631, 15.461], [1.986, 2.221, 14.403], [1.376, 5.729, 17.892], [2.392, 8.406, 19.727], [8.36, 1.746, 19.641], [2.799, 6.576, 15.592], [4.919, 1.428, 16.492], [2.991, 3.172, 20.029], [6.559, 9.743, 13.734], [10.448, 3.929, 16.151], [4.154, 3.67, 10.505]]}, "structure_after_r2SCAN": {"cell_angstrom": [10.5, 10.5, 29.0], "elements": "O O Si O O O O O O Si Si Si Si O O Si O Si O O O Si Si O O Si O O Si O O O O Si O Si Si O O Si O O O O O O O O Si O O O Si O O O O Si Si Si Si O Si Si O O O O O Si O O Hf O O Hf O Hf Hf O O O Hf Hf O O Hf O Hf O Hf O O O Hf O Hf O O O O O Hf O O O O O O O O O O O O O O O O Hf O O Hf Hf O O O Hf O O Hf Hf O O O Hf O O Hf Hf O Hf Hf Hf O O O O O Sm Sm O O Ta Sm O O O Sm Ta O Sm O Sm O O", "tags": "1100100101001000111011101110101010011110011010010110010101100001001110102121212121212111222222121111122122221112111121111112112222112222122121221111111111111111111111", "positions_angstrom": [[10.489, 2.832, 12.974], [4.302, 8.476, 9.703], [0.344, 5.976, 6.054], [9.718, 9.804, 5.243], [3.407, 1.369, 11.838], [4.152, 6.838, 7.741], [7.251, 0.693, 5.127], [7.175, 3.802, 12.938], [0.529, 8.757, 7.361], [5.74, 0.455, 10.693], [0.458, 9.596, 8.733], [3.5, 6.407, 6.314], [5.43, 6.584, 13.204], [6.832, 5.11, 6.604], [0.654, 3.058, 7.786], [5.507, 4.121, 6.473], [6.834, 10.336, 9.642], [9.662, 9.605, 11.373], [8.192, 5.55, 9.022], [6.113, 8.684, 7.747], [2.401, 2.177, 9.554], [5.308, 3.078, 9.497], [7.984, 5.25, 13.222], [4.323, 5.068, 5.857], [8.292, 9.641, 12.132], [1.462, 8.032, 10.948], [1.5, 4.893, 13.971], [5.189, 3.599, 7.981], [0.932, 2.071, 8.999], [5.562, 2.706, 5.601], [6.095, 3.511, 16.044], [8.28, 10.356, 7.33], [6.212, 1.383, 11.981], [6.818, 10.139, 8.013], [4.544, 0.043, 5.211], [3.081, 2.656, 10.97], [1.482, 3.465, 13.306], [7.659, 8.468, 15.205], [9.637, 9.452, 9.718], [5.759, 1.071, 5.764], [3.595, 9.379, 7.361], [4.819, 6.864, 11.698], [6.731, 3.329, 10.257], [9.48, 6.137, 6.984], [2.062, 3.608, 11.798], [8.721, 3.647, 7.334], [3.735, 7.748, 5.352], [1.64, 9.081, 9.697], [0.486, 8.895, 5.727], [10.483, 2.686, 10.215], [9.214, 5.266, 12.208], [1.92, 6.02, 6.532], [4.563, 8.34, 8.165], [8.51, 2.008, 11.562], [1.916, 9.595, 5.282], [4.98, 1.469, 9.68], [0.292, 7.362, 5.158], [4.306, 8.314, 11.276], [7.114, 2.746, 11.73], [8.717, 0.44, 5.859], [3.476, 9.358, 5.733], [0.119, 4.393, 5.575], [10.071, 3.192, 6.57], [10.072, 2.004, 11.673], [9.642, 1.796, 5.857], [0.574, 0.648, 8.357], [2.788, 8.502, 11.862], [0.212, 8.472, 11.897], [5.072, 7.993, 13.94], [8.234, 5.179, 7.471], [10.616, 0.482, 11.709], [5.866, 0.78, 7.36], [6.997, 5.937, 22.171], [9.236, 3.28, 18.475], [5.248, 7.05, 21.88], [4.741, 5.019, 16.03], [6.996, 4.564, 23.644], [5.383, 10.423, 19.376], [1.749, 3.273, 23.272], [8.283, 5.492, 17.527], [3.499, 4.564, 23.642], [7.15, 0.544, 20.081], [8.748, 8.524, 23.267], [1.577, 2.462, 16.333], [1.75, 9.779, 21.685], [5.194, 4.947, 18.219], [7.763, 9.849, 16.774], [4.907, 8.398, 19.32], [3.497, 5.937, 22.169], [3.497, 9.814, 23.643], [10.498, 0.69, 22.167], [10.498, 4.567, 23.644], [3.498, 2.123, 23.698], [6.998, 7.373, 23.696], [1.93, 1.328, 19.214], [1.749, 4.528, 21.688], [8.638, 4.921, 19.478], [10.499, 5.551, 20.008], [1.256, 6.556, 10.425], [8.474, 0.962, 17.818], [3.246, 6.057, 20.042], [8.746, 4.528, 21.689], [8.748, 3.273, 23.271], [9.665, 8.889, 16.826], [10.498, 2.125, 23.696], [3.497, 7.373, 23.694], [5.248, 1.802, 21.881], [10.498, 7.376, 23.695], [3.103, 3.892, 16.19], [1.266, 2.998, 18.332], [7.022, 6.512, 12.885], [8.746, 9.778, 21.683], [2.839, 8.609, 17.408], [7.518, 7.986, 17.813], [7.0, 5.987, 20.021], [3.497, 0.269, 20.044], [8.747, 7.053, 21.88], [5.003, 5.306, 14.046], [7.295, 3.236, 19.912], [1.016, 9.635, 16.748], [5.254, 6.973, 16.6], [10.582, 6.801, 15.663], [8.676, 7.06, 16.216], [6.997, 0.688, 22.171], [0.432, 0.862, 15.98], [1.16, 9.991, 18.757], [10.497, 9.816, 23.637], [1.749, 8.524, 23.268], [5.247, 9.775, 21.686], [1.749, 1.805, 21.88], [5.959, 6.951, 18.5], [1.859, 4.696, 19.451], [5.249, 4.526, 21.686], [6.999, 2.123, 23.697], [6.998, 9.814, 23.642], [5.248, 8.521, 23.27], [5.826, 10.084, 17.442], [8.748, 1.804, 21.88], [3.497, 0.688, 22.172], [5.21, 3.587, 19.654], [1.747, 7.053, 21.879], [3.817, 8.368, 15.685], [10.497, 5.939, 22.172], [5.249, 3.272, 23.269], [5.286, 1.869, 18.629], [8.298, 5.357, 14.828], [10.402, 1.322, 20.061], [1.996, 9.067, 15.02], [5.169, 9.688, 11.633], [8.405, 3.488, 16.274], [2.525, 0.121, 13.455], [2.788, 1.108, 17.322], [4.346, 10.336, 14.795], [1.419, 5.562, 15.842], [10.008, 5.211, 10.254], [7.144, 0.691, 15.368], [2.141, 2.282, 14.235], [1.653, 5.703, 17.742], [2.607, 8.385, 19.627], [8.631, 1.756, 19.479], [3.042, 6.497, 15.454], [5.061, 1.475, 16.327], [3.255, 3.148, 19.859], [6.643, 9.766, 13.663], [10.708, 3.919, 16.007], [4.209, 3.726, 10.482]]}, "notes_on_the_results": {"known_limit": "Where our DFT code holds a lanthanide's 4f shell in the core, it uses pslibrary's PAW files with an added f projector. That projector was set by agreement with VASP, so a repeat in VASP isn't wholly independent. "}, "run_times": ["melt and quench of 2 cells with the learned potential PET-MAD, 64 runs (166 atoms): 3,091 to 5,809 s each on 4 vCPUs (AMD EPYC, Intel Xeon).", "r²SCAN relaxation in our DFT code, 128 runs (166 atoms): 147 to 1,119 s each on 16 vCPUs (AMD EPYC, Intel Xeon).", "HSE06 single point in our DFT code, 4 runs (166 atoms): 480 to 665 s each on 16 vCPUs (AMD EPYC)."]}